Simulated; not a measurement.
{"formula": "SrNiO3", "space_group": "P6_3mc", "property": "core-level binding energy in X-ray photoemission", "of": {"line": "O 1s"}, "method": {"name": "HSE06 without the valence electrons' spin–orbit coupling, with a core electron taken out of one atom in a supercell of 60 atoms, and the valence electrons relaxed (ΔSCF)", "program": "dft", "known_error": "In our tests without moments, this calculation in HSE06 missed 25 measured lines of B to Ti by 0.45 eV on average, mostly on the low side."}, "notes": ["The hole leaves the supercell charged. The DFT code adds 0.42 eV for its periodic images, with the electrons' permittivity of 4.5 to 8.0 that it gives in r²SCAN.", "Counted from the valence band's top, an energy tells as much of that top as of the atom's charge, and a spectrum that is counted from the Fermi level would lie higher.", "The energies are the calculation's own, with no measured line to set their scale. In the supercell, the DFT code's search for a lower state of the electrons was off. Satellites, vibrations and surfaces are left out.", "The remaining notes are on the crystal's structure and ground state.", "In a compound of low-spin Fe, Co or Ni without moments, the gap in r²SCAN+U can be too wide as well as too narrow."], "caution": "The crystal's structure or ground state is in some doubt; see the notes after the results.", "values": {"binding_energy_from_the_valence_band_top_eV": 526.46, "counted_from": "the valence band's top"}, "structure": {"cell": {"a": 5.386, "c": 4.765}, "sites": [["Sr", "2b", "1/3", "2/3", 0], ["Ni", "2a", 0, 0, 0.1888], ["O", "6c", 0.1532, 0.8468, 0.4371]], "relaxed_in": "r²SCAN+U (U = 2.4 eV on Ni)", "starting_structure": "a calculated one from the Alexandria database"}, "ground_state": {"method": "r²SCAN+U", "program": "dft", "energy_above_hull_meV_per_atom": 16, "magnetic_order": "none"}, "notes_on_the_results": {"notes": ["The same calculation in plain r²SCAN gives 528.03 eV. Part of that difference is the core's own, and alike in all of the element's crystals.", "The remaining notes are on the crystal's structure and ground state.", "The crystal lies 16 meV per atom above another structure of this formula, one from our own calculations in space group Pnma."]}, "run_times": {"this_property": ["HSE06 single point (10 atoms, 162 k-points): 28 s on 16 vCPUs (AMD EPYC).", "r²SCAN DFPT permittivity and Born charges with their ground state (10 atoms, 6×6×6 k-mesh, further k-points of its own for the field's response): 13 s on 16 vCPUs (AMD EPYC).", "pydefect, image-charge correction: 1 s on 4 vCPUs (Intel Xeon).", "HSE06 ΔSCF core-level binding energy from a ground state and a spin-polarised core-hole run (60 atoms, 3×3×3 k-mesh): 67 min on 32 vCPUs (AMD EPYC).", "r²SCAN+U single point (10 atoms, 162 k-points): 7 s on 4 vCPUs (AMD EPYC).", "r²SCAN single point (10 atoms, 162 k-points): 8 s on 4 vCPUs (AMD EPYC).", "r²SCAN ΔSCF core-level binding energy from a ground state and a spin-polarised core-hole run (60 atoms, 3×3×3 k-mesh): 3.7 min on 16 vCPUs (AMD EPYC).", "Together these used 37 vCPU-hours."]}}